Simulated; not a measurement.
{"formula": "BaPd(SO4)2", "space_group": "C2/m", "property": "spin–orbit splittings at the band edges", "method": {"name": "r²SCAN with spin–orbit coupling", "program": "dft", "known_error": "In our tests on 11 semiconductors with no atom heavier than tellurium, r²SCAN's split-off energies were typically 5% under the measured ones (in Carrier and Wei, arXiv:cond-mat/0403409), while its gaps are usually too narrow, and its spin splittings have had only one test against measurement (Sakano et al., arXiv:1205.3005)."}, "notes": ["The bands, and so the gap, were made self-consistent with spin–orbit coupling, with no atom moved.", "The crystal has an inversion, which with time reversal keeps every level twofold, so no band's spins are split.", "Coordinates of k are in the reciprocal axes of the conventional cell.", "The remaining notes are on the crystal's structure and ground state.", "In our tests on compounds of Rh, Ir, Pd, Pt or Au with oxygen or a halogen, the gap in r²SCAN was typically 30 to 50% narrower than HSE06's, which may itself be too wide."], "values": {"r²SCAN_gap_without_the_coupling_eV": 1.62, "r²SCAN_gap_with_the_coupling_eV": 1.6, "valence_top_at": "zone-boundary point k = (0.5, 0.5, −0.5)", "conduction_bottom_at": "near k = (0.17, 0.5, 0.42)", "valence_spin_splitting_meV": 0, "valence_spin_splitting_coefficient_α_eV_Å": 0, "conduction_spin_splitting_meV": 0, "conduction_spin_splitting_coefficient_α_eV_Å": 0}, "structure": {"cell": {"a": 10.408, "b": 5.069, "c": 8.14, "beta": 118.7}, "sites": [["Ba", "2a", 0, 0, 0], ["Pd", "2c", 0, 0, 0.5], ["S", "4i", 0.406, 0, 0.232], ["O", "4i", 0.285, 0, 0.2724], ["O", "4i", 0.3637, 0, 0.0317], ["O", "8j", 0.0027, 0.2606, 0.314]], "relaxed_in": "r²SCAN", "starting_structure": "a calculated one from the Alexandria database"}, "ground_state": {"method": "r²SCAN", "program": "dft", "energy_above_hull_meV_per_atom": 25, "magnetic_order": "none"}, "notes_on_the_results": {"notes": ["Without the coupling, neither edge is a threefold level that lies clear of the other bands, so no split-off energy is given."]}, "run_times": {"this_property": ["r²SCAN+SOC single point with band energies (12 atoms, 60 k-points, with a search for the band edges over many further k-points): 19 s on 16 vCPUs (AMD EPYC)."]}}